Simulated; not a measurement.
{"formula": "KC3O5N4H", "space_group": "P-1", "property": "relaxed structure and formation energy", "method": {"name": "r²SCAN", "program": "dft", "known_error": "On oxides and halides in our tests, it missed measured formation enthalpies by 0.07 eV per atom and volumes by 1% on average. Its competing phases and elements may have used one too. Put on one zero, their energies agreed within 0.13 meV per atom in nine of ten, but about one magnetic run in fifty ended in another state."}, "notes": ["A learned potential took the relaxation's first steps, and DFT finished it. No distortion of lower symmetry was looked for, except any that an order of spins or orbitals brings, so the crystal may be unstable against one.", "The hull is built from a list of measured and predicted phases of these elements, in the same method. Most of those were relaxed by a learned potential and then loosely by DFT, which in a few left the potential's cell as it was.", "An organic compound can lie far above the hull and still keep, since its bonds change only over high barriers.", "A label such as C1 counts that element's sites, in the structure's order.", "The formation energy is relative to bcc K, graphite, O₂ molecules, N₂ molecules and H₂ molecules.", "Our list of phases has no other structure of this formula, so none was compared.", "The gap in r²SCAN is typically 20 to 30% too narrow, by our tests."], "values": {"formation_energy_eV_per_atom": -0.285, "energy_above_hull_meV_per_atom": 711, "cohesive_energy_eV_per_atom": 4.53, "band_gap_eV": 2.97, "gap_is_direct": true, "least_direct_gap_eV": 2.97, "density_g_per_cm3": 2.04, "volume_Å3_per_atom": 12.36, "magnetic_order": "none", "dimensions_of_bonding": 3, "is_polar": false, "nearest_neighbours_Å": {"C–H": 1.08, "O–N": 1.24, "C–N": 1.29, "C–O": 1.33, "K–O": 2.73}, "neighbours": {"K": "8 O at 2.73 to 3.18 Å and 1 N at 2.91 Å [1 more N at 3.40 Å]", "C1": "1 H at 1.08 Å, 1 N at 1.29 Å and 1 O at 1.33 Å (N–C–O 114°)", "C2 and C3": "2 N at 1.31 to 1.38 Å and 1 C at 1.46 Å", "O1": "1 N at 1.25 Å and 1 K at 2.87 Å", "O2 and O5": "1 N at 1.24 Å and 2 K at 2.73 to 2.94 Å", "O3": "1 N at 1.26 Å and 2 K at 2.79 and 3.18 Å", "O4": "1 C at 1.33 Å, 1 N at 1.40 Å (C–O–N 106°) and 1 K at 3.00 Å", "N1": "2 C at 1.29 and 1.38 Å (102° apart) and 1 K at 2.91 Å", "N2 and N3": "2 O at 1.24 to 1.26 Å and 1 C at 1.37 to 1.38 Å", "N4": "1 C at 1.31 Å and 1 O at 1.40 Å (C–N–O 103°)", "H": "1 C at 1.08 Å"}, "lowest_mixture_of_other_formulas": [{"formula": "KHCO3", "space_group": "P-1", "share_of_atoms": 0.429, "formation_energy_eV_per_atom": -1.629, "structure_is_from": "the Materials Project"}, {"formula": "N2", "space_group": "Pa-3", "share_of_atoms": 0.286, "formation_energy_eV_per_atom": -0.016, "structure_is_from": "the Materials Project"}, {"formula": "CO2", "space_group": "Pa-3", "share_of_atoms": 0.214, "formation_energy_eV_per_atom": -1.365, "structure_is_from": "the Materials Project"}, {"formula": "C", "share_of_atoms": 0.071}], "energy_above_that_mixture_meV_per_atom": 711}, "measured": ["Measured at 173 K: a = 6.862 Å, b = 7.183 Å, c = 7.737 Å, α = 84.78°, β = 82.40° and γ = 64.52° (Yan et al., Dalton Trans., 2017; COD 7044307). The relaxed volume is 1.5% larger. In the measured cell, the relaxed fractional coordinates put every atom within 0.14 Å of its measured place.", "Measured: volume 12.18 Å³/atom (173 K, diffraction)."], "structure": {"cell": {"a": 6.815, "b": 7.218, "c": 7.836, "alpha": 85.09, "beta": 82.54, "gamma": 65.01}, "sites": [["K", "2i", 0.1909, 0.1642, 0.4354], ["C", "2i", 0.2376, 0.1319, 0.902], ["C", "2i", 0.3903, 0.3282, 0.8403], ["C", "2i", 0.4876, 0.4552, 0.7418], ["O", "2i", 0.1611, 0.7176, 0.7737], ["O", "2i", 0.1991, 0.5404, 0.4042], ["O", "2i", 0.1983, 0.8244, 0.2863], ["O", "2i", 0.2804, 0.1776, 0.0501], ["O", "2i", 0.4222, 0.7771, 0.6247], ["N", "2i", 0.301, 0.2183, 0.7681], ["N", "2i", 0.2961, 0.6356, 0.3193], ["N", "2i", 0.3556, 0.6583, 0.7106], ["N", "2i", 0.3835, 0.3098, 0.0079], ["H", "2i", 0.1588, 0.0292, 0.9064]], "relaxed_in": "r²SCAN", "before_relaxation": {"source": "a measured one from the Crystallography Open Database", "space_group": "P-1", "cell": {"a": 6.862, "b": 7.183, "c": 7.737, "alpha": 84.78, "beta": 82.4, "gamma": 64.52}, "sites": [["K", "2i", 0.1885, 0.164, 0.4381], ["C", "2i", 0.2276, 0.1435, 0.907], ["C", "2i", 0.3862, 0.3336, 0.8436], ["C", "2i", 0.4862, 0.4591, 0.7431], ["O", "2i", 0.1624, 0.7296, 0.771], ["O", "2i", 0.199, 0.5402, 0.4001], ["O", "2i", 0.1996, 0.8253, 0.2799], ["O", "2i", 0.2708, 0.1864, 0.0572], ["O", "2i", 0.4273, 0.7818, 0.6208], ["N", "2i", 0.2928, 0.2276, 0.771], ["N", "2i", 0.2976, 0.6344, 0.315], ["N", "2i", 0.3575, 0.6647, 0.7085], ["N", "2i", 0.3787, 0.3163, 0.0122], ["H", "2i", 0.157, 0.048, 0.907]]}}, "notes_on_the_results": {"notes": ["No moments survive from a start with parallel spins.", "The band gap is direct, at the zone-boundary point k = (0, 0.5, 0.5). The conduction bands are as low at the zone-boundary point k = (0, 0.5, 0), to within 0.01 eV. Here k is in the reciprocal axes of the conventional cell."]}, "run_times": {"relaxation_and_ground_state": ["The learned potential PET-MAD, first guess at the structure, which DFT may not use (28 atoms): 13 s on 4 vCPUs (Intel Xeon).", "r²SCAN single point (28 atoms, 36 k-points, spin-polarised): 17 s on 4 vCPUs (AMD EPYC 9R45).", "r²SCAN single point (28 atoms, 120 k-points): 9 s on 16 vCPUs (AMD EPYC).", "r²SCAN relaxation (28 atoms, 36 k-points, 11 steps): 46 s on 4 vCPUs (Intel Xeon 6975P-C).", "r²SCAN single point with band energies (28 atoms, 36 k-points, bands at 140 k-points): 17 s on 16 vCPUs (AMD EPYC).", "r²SCAN single point with band energies, 2 runs (28 atoms, 36 k-points): 13 s (bands at 46 k-points) and 21 s (bands at 30 k-points) on 4 vCPUs.", "Together these used 14 vCPU-minutes."]}}